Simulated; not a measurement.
{"formula": "Ca6Mg2In", "space_group": "P-3m1", "property": "optical response and colour of a metal", "method": {"name": "r²SCAN", "program": "dft", "known_error": "In our tests on 21 metals, its reflectance near 633 nm missed the measured one by 4 percentage points in the median, but by 19 to 28 in copper, TiN and AuAl₂, and in an earlier test by 38 in VN."}, "notes": ["The spectrum is that of independent particles, without local fields or spin–orbit coupling. The free electrons' damping isn't calculated, but taken as 0.1 eV. The transitions between bands are smeared by 0.1 eV, and their lifetimes, which would smooth peaks and dips, are left out.", "A reflectance is a flat surface's at normal incidence, and the colour is that of its mirror reflection in daylight. They and ε are means over polarisations. The film is free-standing and has that mean ε, and the sunlight is AM1.5G. The sphere is far smaller than the wavelength, and a value for a range is a mean over photon energy.", "The lowest plasmon is taken as the first energy at which ε₁ rises through zero with an ε₂ under 2, or under 5 if that zero is sharp. The strongest peak of energy loss can lie far higher. Over 8 eV ε₁ often grazes zero, so the plasmon can be many eV wide, and another zero could have counted. Its energy hasn't been tested against measurement."], "structure": {"cell": {"a": 5.719, "c": 10.8}, "sites": [["Ca", "2c", 0, 0, 0.3], ["Ca", "2d", "1/3", "2/3", 0.0891], ["Ca", "2d", "1/3", "2/3", 0.4441], ["Mg", "2d", "1/3", "2/3", 0.7632], ["In", "1a", 0, 0, 0]], "relaxed_in": "r²SCAN", "starting_structure": "a calculated one from the Alexandria database"}, "values": {"unscreened_plasma_energy_of_free_electrons_eV": 3.2, "least_unscreened_plasma_energy_over_polarisations_eV": 3.05, "polarisation_of_plasmon_and_onset": "along c", "lowest_plasmon_eV": 9.62, "interband_onset_eV": null, "reflectance_percent": {"450 nm": 55, "550 nm": 67, "633 nm": 70, "650 nm": 71}, "permittivity_at_633_nm": {"ε1": -8.8, "ε2": 6.6}, "interband_ε2": {"0.5 eV": 80, "0.75 eV": 44, "1 eV": 29, "1.25 eV": 18, "1.5 eV": 12, "2 eV": 6.3, "3 eV": 4.1, "5 eV": 2.7}, "plasmonic_quality_−ε1/ε2_at_633_nm": 1.3, "colour_CIELAB": {"L*": 85, "a*": -1, "b*": 10, "C*": 10}, "sunlight_absorbed_by_an_opaque_piece_percent": 29, "daylight_through_a_10_nm_film_percent": 52, "width_of_hyperbolic_range_eV": 0.0, "absorption_of_a_small_sphere_in_water_um2_per_um3": {"400 to 700 nm": 49, "700 to 1350 nm": 5.0}, "mean_interband_ε2_from_800_to_2500_nm": 32}, "ground_state": {"method": "r²SCAN", "program": "dft", "energy_above_hull_meV_per_atom": 72, "magnetic_order": "none"}, "notes_on_the_results": {"notes": ["The free electrons' plasma energy is 3.20 eV (3.0 across c and 3.5 along c). The plasmon is given for light polarised along c, where the crystal conducts best. That polarisation's ε₁ first rises through zero at 3.38 eV, but with an ε₂ of 2.9 that is too damped to count as a plasmon. With such a loss a zero counts only if its width is under a fifth of its energy, and this one's width is 1.67 eV. The lowest zero that is sharp, or has little loss, is the plasmon at 9.62 eV.", "For light polarised along c, the ε₂ of the transitions between bands is already over 1 at 0.3 eV, the lowest energy that is looked at, so no onset is given. A clear window, in which it stays under 1 just above the plasmon, is looked for only where the plasmon lies under 5 eV.", "At 633 nm, by axis, ε is −7.8 + 7.5i across c and −11 + 4.8i along c. Depending on the polarisation, it reflects 66% across c and 80% along c, a contrast of 14 points.", "Between 0.5 and 5 eV, a small sphere of it in water absorbs with its most prominent peak at 2.72 eV, where its cross-section for each volume is 86 μm² per μm³ and ε is −3.4 + 2.0i for the polarisation that absorbs most. By 5 eV that cross-section has risen further, to 105. The sphere's plasmon needs ε₁ near −3.5 and a small ε₂.", "From 3.39 eV to 3.70 eV, ε₁ is negative for one polarisation and positive for another, and that is the widest of several such stretches. But to count as hyperbolic it has to be larger in size than ε₂ in both, and no such range is 0.05 eV wide. Within that stretch it comes nearest at 3.52 eV, where ε is −2.4 + 3.5i across c and 0.45 + 3.5i along c."]}, "run_times": {"this_property": ["r²SCAN single point with independent-particle optics (9 atoms, 243 k-points, 160 bands, k·p interpolation between the k-points): 94 s on 4 vCPUs (AMD EPYC)."]}}